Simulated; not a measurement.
{"material": "amorphous Hf₀.₇Ge₀.₃O₂ on monolayer MoSe₂", "family": "amorphous insulators on monolayer channels", "design": {"channel": "MoSe2", "host": "Hf", "guest": "Ge", "share": 0.3, "nitrogen": 0}, "what": "one periodic stack of amorphous Hf₀.₇Ge₀.₃O₂ and monolayer MoSe₂, with two interfaces", "formula": "Hf28Mo12Ge12H8O84Se24", "method": "A stack is periodic, with one perfect trigonal prismatic sheet of 12 formula units between the two faces of a film of the insulator. The film was melted and quenched alone by the learned potential PET-MAD, with every mass set to 25 u, and four hydrogens on each face, which extra anions balance (two H₂O in an oxide). Restraints kept it within 21 Å, the anions apart, and each hydrogen on an anion near its face. That potential, with D3's dispersion, laid the sheet on the film and set the stack's height. Then r²SCAN+rVV10 relaxed its atoms for up to about eight steps at Γ, and r²SCAN at one other k-point lined up the sheet and the film's middle by the potentials at their atoms. The insulator's edges are medians over 6 cells of the glass alone, which PET-MAD quenched and r²SCAN relaxed. They are from PBE0 with 1/ε∞ of exact exchange, in one snapshot of PET-MAD's zero-point and 300 K vibrations. The sheet is cut from the 2H crystal, as r²SCAN+rVV10 relaxes that. Its edges are the free sheet's in HSE06, each moved as spin–orbit coupling moves r²SCAN's. The code is our DFT code, but for the crystal, the spin–orbit shifts and the glass's ε∞, which are VASP's.", "check_against_measurements": {"summary": "This method failed its check, against 20 barriers for holes by photoemission on MoS₂ and WS₂ of one or more layers. A change of insulator was 1.31 eV off (root mean square), where 0.5 was allowed and predicting no change gives 1.28. The values were 1.0 eV off, and the worst, one each of TiO₂ and ZnO, 2.5 eV. Three changes of channel on silica were 0.95 eV off, against 0.57. Six conduction edges by internal photoemission were from 0.4 eV too low to 1.4 eV too high. These figures are from before hydrogen was tethered to the anions in the melt. The channel's gap, which the barrier for electrons subtracts, is unchecked, as are the density, the permittivity and the bonds.", "properties": {}}, "caveats": ["The barriers rest on the dipoles of the film's faces, which the potential and the assumed amount of hydrogen set, and the standard errors leave that out. The potential feels no long-range field, and nothing keeps a film unpolarised. So a stack's barriers are for the film's middle, between faces whose own can differ by 2 eV. An insulator that is grown on a sheet may meet it quite differently, and its screening of the sheet's gap isn't included.", "A stack has a gap if r²SCAN gives it over 0.3 eV at its one k-point. The others are averaged in, and the mean is unsound if they are the majority.", "By our own rule, a cell is partly crystallised if its cations' strongest Bragg peak is over half a perfect crystal's. Glassy ones have 0.15 to 0.4 of it, and some lie between.", "The hybrid's gaps of these glasses can miss those of real films by about 2 eV either way. Silica's is 9.9 eV against a measured 8.9 (Afanas'ev and Stesmans, 2000).", "The quick quench leaves defects in some films, such as molecules of water, or silicon with under four anions."], "this_stack": {"electron_barrier_ev": 1.553, "hole_barrier_ev": 2.713, "r2scan_gap_at_one_k_point_ev": 1.964}, "mean_of_all_stacks": {"electron_barrier_ev": 1.415, "hole_barrier_ev": 2.844, "percent_with_a_gap": 100.0}, "partly_crystallised": false, "strongest_bragg_peak_of_the_cations": 0.233, "closest_pair_across_without_hydrogen": {"atoms": "Se–O", "angstrom": 2.83}, "hydrogens_on_no_anion": 0, "oxygens_with_two_or_more_hydrogens": 2, "quench_ps": 14.4, "structure_from_learned_potential": {"lattice_angstrom": [[11.46, 0.0, 0.0], [-5.73, 9.924, 0.0], [0.0, 0.0, 23.954]], "sites_fractional": [["Mo", 0.1444, 0.6374, 0.0607], ["Se", 0.8075, 0.3022, 0.991], ["Se", 0.8123, 0.3063, 0.1273], ["Mo", 0.3126, 0.9709, 0.0595], ["Se", 0.9799, 0.6395, 0.9907], ["Se", 0.9763, 0.6378, 0.1288], ["Mo", 0.1475, 0.1386, 0.0578], ["Se", 0.8114, 0.8031, 0.9898], ["Se", 0.8111, 0.8043, 0.1274], ["Mo", 0.3125, 0.4709, 0.0598], ["Se", 0.9795, 0.1392, 0.9886], ["Se", 0.9799, 0.1387, 0.1263], ["Mo", 0.4789, 0.803, 0.0604], ["Se", 0.1467, 0.4741, 0.991], ["Se", 0.1438, 0.4693, 0.1287], ["Mo", 0.4791, 0.3042, 0.059], ["Se", 0.1468, 0.9703, 0.9897], ["Se", 0.1458, 0.9729, 0.1278], ["Mo", 0.645, 0.6366, 0.0594], ["Se", 0.3143, 0.3064, 0.9897], ["Se", 0.3116, 0.3031, 0.1279], ["Mo", 0.8113, 0.9703, 0.0582], ["Se", 0.4791, 0.6372, 0.9912], ["Se", 0.4788, 0.6364, 0.1293], ["Mo", 0.644, 0.1364, 0.0599], ["Se", 0.3118, 0.8017, 0.9926], ["Se", 0.3117, 0.8044, 0.1292], ["Mo", 0.8108, 0.4718, 0.0587], ["Se", 0.4794, 0.1368, 0.9896], ["Se", 0.4784, 0.1378, 0.1288], ["Mo", 0.9788, 0.8051, 0.0592], ["Se", 0.6445, 0.471, 0.9896], ["Se", 0.645, 0.4705, 0.1284], ["Mo", 0.9783, 0.3057, 0.0584], ["Se", 0.643, 0.9694, 0.9901], ["Se", 0.6469, 0.9708, 0.1285], ["Hf", 0.6033, 0.7792, 0.4602], ["Hf", 0.7775, 0.0746, 0.5204], ["Hf", 0.7363, 0.0213, 0.7953], ["Hf", 0.9517, 0.8979, 0.5192], ["O", 0.6319, 0.6713, 0.4059], ["O", 0.3525, 0.8705, 0.2636], ["O", 0.9445, 0.4281, 0.786], ["O", 0.5721, 0.1273, 0.283], ["Hf", 0.9453, 0.6297, 0.7902], ["Ge", 0.6185, 0.5025, 0.8097], ["Ge", 0.0636, 0.4878, 0.8481], ["O", 0.0741, 0.9509, 0.4506], ["O", 0.6947, 0.4233, 0.8434], ["Hf", 0.0108, 0.1721, 0.8575], ["O", 0.1116, 0.7214, 0.4501], ["O", 0.7928, 0.4347, 0.5417], ["O", 0.7953, 0.9106, 0.4792], ["Hf", 0.895, 0.3907, 0.601], ["Hf", 0.3358, 0.0231, 0.7006], ["O", 0.3189, 0.8036, 0.5715], ["O", 0.5408, 0.3959, 0.359], ["O", 0.9023, 0.0121, 0.5674], ["O", 0.0144, 0.7187, 0.7238], ["Hf", 0.2548, 0.9466, 0.5636], ["O", 0.5422, 0.1531, 0.3974], ["O", 0.1032, 0.4196, 0.6362], ["O", 0.5597, 0.4363, 0.5656], ["O", 0.6395, 0.159, 0.5079], ["O", 0.9731, 0.1758, 0.7782], ["O", 0.6812, 0.0212, 0.4287], ["Hf", 0.704, 0.7031, 0.6945], ["O", 0.7456, 0.5835, 0.7552], ["O", 0.2548, 0.1346, 0.7251], ["O", 0.6846, 0.1788, 0.7746], ["O", 0.0406, 0.8015, 0.5603], ["Hf", 0.9225, 0.1098, 0.2762], ["O", 0.4294, 0.8086, 0.4259], ["Hf", 0.501, 0.009, 0.4568], ["O", 0.9217, 0.9516, 0.2422], ["O", 0.8135, 0.4671, 0.3332], ["O", 0.8169, 0.1635, 0.2304], ["O", 0.0258, 0.1713, 0.6582], ["O", 0.2241, 0.5202, 0.4361], ["O", 0.9249, 0.7608, 0.8361], ["Ge", 0.9392, 0.8328, 0.2806], ["O", 0.5679, 0.9089, 0.5225], ["O", 0.018, 0.5897, 0.6278], ["O", 0.819, 0.1671, 0.8634], ["O", 0.4596, 0.3916, 0.7875], ["Hf", 0.2497, 0.1494, 0.4736], ["O", 0.7901, 0.6956, 0.2978], ["O", 0.3145, 0.3182, 0.6316], ["Hf", 0.6612, 0.1621, 0.6871], ["O", 0.3772, 0.6439, 0.8695], ["O", 0.0673, 0.8012, 0.2549], ["O", 0.1891, 0.9017, 0.647], ["O", 0.8926, 0.2634, 0.3434], ["O", 0.103, 0.5635, 0.3416], ["Ge", 0.7955, 0.7977, 0.8294], ["O", 0.3645, 0.6839, 0.7569], ["O", 0.9033, 0.69, 0.4069], ["O", 0.9274, 0.4538, 0.89], ["O", 0.153, 0.1298, 0.8599], ["O", 0.764, 0.6383, 0.6247], ["O", 0.8699, 0.3077, 0.682], ["O", 0.5579, 0.9069, 0.8218], ["Hf", 0.2314, 0.6763, 0.4036], ["Hf", 0.3589, 0.81, 0.8158], ["Hf", 0.5167, 0.8647, 0.6078], ["O", 0.4131, 0.1185, 0.5877], ["O", 0.6471, 0.8125, 0.6473], ["O", 0.3654, 0.6638, 0.6422], ["O", 0.9296, 0.189, 0.4535], ["Ge", 0.8326, 0.1268, 0.3932], ["Hf", 0.5785, 0.275, 0.5535], ["O", 0.2414, 0.4141, 0.7244], ["Ge", 0.3651, 0.5822, 0.706], ["O", 0.7097, 0.0479, 0.6051], ["O", 0.5057, 0.2181, 0.7016], ["O", 0.5062, 0.5564, 0.6994], ["Hf", 0.9003, 0.5591, 0.4799], ["O", 0.2084, 0.8482, 0.3609], ["O", 0.045, 0.5259, 0.5283], ["Hf", 0.3917, 0.3154, 0.7081], ["O", 0.9011, 0.8641, 0.6699], ["Ge", 0.2247, 0.895, 0.288], ["O", 0.7439, 0.8312, 0.7639], ["Ge", 0.6726, 0.6037, 0.5577], ["O", 0.3198, 0.9196, 0.765], ["Ge", 0.9366, 0.4385, 0.3573], ["Ge", 0.1786, 0.1108, 0.3287], ["O", 0.9454, 0.4341, 0.4324], ["Hf", 0.7789, 0.3089, 0.837], ["Hf", 0.9915, 0.7516, 0.6429], ["Ge", 0.0677, 0.8274, 0.404], ["O", 0.1188, 0.2028, 0.2949], ["O", 0.2763, 0.0686, 0.2854], ["O", 0.7126, 0.4519, 0.4389], ["Hf", 0.0796, 0.385, 0.4833], ["O", 0.9334, 0.2648, 0.5532], ["O", 0.4891, 0.9802, 0.6649], ["O", 0.0375, 0.9318, 0.3426], ["O", 0.1284, 0.382, 0.8581], ["O", 0.5822, 0.6814, 0.5333], ["O", 0.4561, 0.2693, 0.4763], ["O", 0.8433, 0.9596, 0.8552], ["O", 0.3268, 0.9985, 0.4827], ["O", 0.6432, 0.6463, 0.8497], ["O", 0.8387, 0.016, 0.3456], ["O", 0.7512, 0.0456, 0.7112], ["O", 0.2506, 0.1746, 0.3918], ["O", 0.1344, 0.6557, 0.826], ["Ge", 0.5578, 0.3096, 0.4146], ["Hf", 0.1602, 0.2881, 0.5902], ["Hf", 0.8413, 0.9983, 0.6482], ["O", 0.1544, 0.054, 0.5472], ["O", 0.8165, 0.6833, 0.5129], ["Hf", 0.7178, 0.5748, 0.3654], ["O", 0.3351, 0.8987, 0.8832], ["O", 0.6898, 0.2805, 0.6201], ["O", 0.2281, 0.47, 0.5486], ["O", 0.1679, 0.259, 0.5015], ["Hf", 0.1946, 0.6011, 0.5907], ["Hf", 0.0343, 0.3067, 0.7119], ["H", 0.7413, 0.1704, 0.2452], ["H", 0.5713, 0.1408, 0.3235], ["H", 0.5401, 0.1846, 0.2682], ["H", 0.4378, 0.9567, 0.2679], ["H", 0.469, 0.6619, 0.864], ["H", 0.321, 0.5484, 0.8614], ["H", 0.2171, 0.1205, 0.8374], ["H", 0.253, 0.8972, 0.8925]]}, "structure_after_r2scan": {"lattice_angstrom": [[11.46, 0.0, 0.0], [-5.73, 9.924, 0.0], [0.0, 0.0, 23.954]], "sites_fractional": [["Mo", 0.1686, 0.6426, 0.0562], ["Se", 0.8312, 0.3087, 0.9849], ["Se", 0.836, 0.3108, 0.1225], ["Mo", 0.3356, 0.9744, 0.0554], ["Se", 0.0043, 0.6458, 0.9859], ["Se", 0.0003, 0.6422, 0.1248], ["Mo", 0.1701, 0.1426, 0.0541], ["Se", 0.8353, 0.8073, 0.9854], ["Se", 0.8352, 0.8093, 0.1239], ["Mo", 0.3352, 0.475, 0.0554], ["Se", 0.0035, 0.1426, 0.9837], ["Se", 0.0023, 0.1434, 0.1227], ["Mo", 0.5027, 0.8078, 0.056], ["Se", 0.1708, 0.4796, 0.9861], ["Se", 0.1667, 0.4734, 0.1245], ["Mo", 0.5022, 0.3085, 0.0546], ["Se", 0.1699, 0.9746, 0.9857], ["Se", 0.1696, 0.977, 0.1245], ["Mo", 0.669, 0.6413, 0.0552], ["Se", 0.3365, 0.3101, 0.985], ["Se", 0.3353, 0.3078, 0.1242], ["Mo", 0.8351, 0.9752, 0.0538], ["Se", 0.5033, 0.6417, 0.9867], ["Se", 0.5023, 0.6406, 0.1252], ["Mo", 0.6681, 0.1409, 0.0545], ["Se", 0.3364, 0.807, 0.9874], ["Se", 0.3358, 0.8084, 0.1254], ["Mo", 0.8353, 0.4772, 0.0539], ["Se", 0.5008, 0.1402, 0.9851], ["Se", 0.5028, 0.1421, 0.1244], ["Mo", 0.0028, 0.8101, 0.0553], ["Se", 0.6679, 0.4757, 0.9849], ["Se", 0.669, 0.4746, 0.1242], ["Mo", 0.0019, 0.3099, 0.0532], ["Se", 0.6665, 0.973, 0.985], ["Se", 0.67, 0.9754, 0.1241], ["Hf", 0.5924, 0.7736, 0.4627], ["Hf", 0.7691, 0.0712, 0.5224], ["Hf", 0.7375, 0.0214, 0.7979], ["Hf", 0.9402, 0.8918, 0.5218], ["O", 0.6237, 0.6666, 0.4092], ["O", 0.336, 0.8633, 0.2642], ["O", 0.9551, 0.4011, 0.782], ["O", 0.554, 0.1175, 0.2849], ["Hf", 0.9407, 0.6213, 0.8001], ["Ge", 0.625, 0.5112, 0.8092], ["Ge", 0.0812, 0.4841, 0.8387], ["O", 0.0638, 0.9437, 0.4537], ["O", 0.7349, 0.4544, 0.8326], ["Hf", 0.0219, 0.1663, 0.8554], ["O", 0.1016, 0.7163, 0.452], ["O", 0.7791, 0.4279, 0.5423], ["O", 0.7843, 0.9056, 0.4809], ["Hf", 0.8852, 0.3882, 0.6014], ["Hf", 0.3349, 0.028, 0.6997], ["O", 0.3084, 0.8029, 0.5735], ["O", 0.5275, 0.3909, 0.3614], ["O", 0.8908, 0.0065, 0.5694], ["O", 0.9955, 0.6913, 0.7273], ["Hf", 0.2396, 0.9413, 0.5672], ["O", 0.5277, 0.1474, 0.4005], ["O", 0.0939, 0.4183, 0.6376], ["O", 0.5504, 0.4312, 0.5696], ["O", 0.6261, 0.153, 0.5112], ["O", 0.9744, 0.1681, 0.7771], ["O", 0.6725, 0.021, 0.4309], ["Hf", 0.6921, 0.7047, 0.6961], ["O", 0.7388, 0.597, 0.7534], ["O", 0.2634, 0.1431, 0.7302], ["O", 0.6873, 0.1844, 0.7767], ["O", 0.0286, 0.7991, 0.5654], ["Hf", 0.911, 0.1089, 0.2774], ["O", 0.4192, 0.8047, 0.4286], ["Hf", 0.4896, 0.0035, 0.4594], ["O", 0.9086, 0.9491, 0.2444], ["O", 0.8019, 0.4624, 0.3348], ["O", 0.8098, 0.1651, 0.2304], ["O", 0.0167, 0.1727, 0.6597], ["O", 0.2116, 0.5166, 0.4374], ["O", 0.9291, 0.7667, 0.8366], ["Ge", 0.9255, 0.8304, 0.2827], ["O", 0.5593, 0.9053, 0.5246], ["O", 0.0073, 0.5871, 0.6277], ["O", 0.8329, 0.1727, 0.8635], ["O", 0.4658, 0.3914, 0.7913], ["Hf", 0.2389, 0.146, 0.4763], ["O", 0.7767, 0.6927, 0.3001], ["O", 0.3041, 0.3217, 0.639], ["Hf", 0.6588, 0.1617, 0.6886], ["O", 0.3826, 0.6519, 0.869], ["O", 0.0522, 0.7975, 0.2571], ["O", 0.1781, 0.8982, 0.652], ["O", 0.8826, 0.259, 0.3449], ["O", 0.0909, 0.5602, 0.3432], ["Ge", 0.7973, 0.8007, 0.8308], ["O", 0.4075, 0.7187, 0.7552], ["O", 0.8919, 0.6832, 0.4085], ["O", 0.9478, 0.4843, 0.8753], ["O", 0.1587, 0.1174, 0.8473], ["O", 0.7527, 0.6386, 0.6269], ["O", 0.8608, 0.3068, 0.6816], ["O", 0.5619, 0.9225, 0.8298], ["Hf", 0.2208, 0.6725, 0.4045], ["Hf", 0.3634, 0.8178, 0.8158], ["Hf", 0.5083, 0.8648, 0.6099], ["O", 0.3969, 0.1145, 0.5946], ["O", 0.6366, 0.8141, 0.6492], ["O", 0.3544, 0.6638, 0.6436], ["O", 0.9222, 0.1839, 0.4549], ["Ge", 0.8236, 0.1229, 0.3948], ["Hf", 0.5644, 0.267, 0.5568], ["O", 0.2232, 0.4406, 0.7331], ["Ge", 0.3621, 0.5918, 0.7087], ["O", 0.7036, 0.0483, 0.6073], ["O", 0.5102, 0.2241, 0.7024], ["O", 0.4935, 0.5509, 0.7009], ["Hf", 0.8887, 0.5521, 0.4812], ["O", 0.1966, 0.8449, 0.3626], ["O", 0.0328, 0.5206, 0.5296], ["Hf", 0.403, 0.3204, 0.7105], ["O", 0.8916, 0.8621, 0.6741], ["Ge", 0.2106, 0.8906, 0.2893], ["O", 0.7387, 0.8357, 0.7672], ["Ge", 0.6631, 0.5989, 0.5603], ["O", 0.328, 0.9291, 0.7641], ["Ge", 0.9252, 0.4338, 0.3586], ["Ge", 0.1645, 0.1055, 0.3314], ["O", 0.9327, 0.4271, 0.4337], ["Hf", 0.7896, 0.308, 0.8377], ["Hf", 0.9824, 0.747, 0.65], ["Ge", 0.0558, 0.8216, 0.4059], ["O", 0.1058, 0.1993, 0.2983], ["O", 0.2624, 0.0642, 0.2879], ["O", 0.7008, 0.4467, 0.4405], ["Hf", 0.0708, 0.3808, 0.4855], ["O", 0.924, 0.2613, 0.5545], ["O", 0.4847, 0.9822, 0.6659], ["O", 0.0237, 0.9268, 0.3455], ["O", 0.137, 0.3767, 0.8598], ["O", 0.5733, 0.6767, 0.5357], ["O", 0.4449, 0.2664, 0.4793], ["O", 0.8472, 0.9614, 0.8577], ["O", 0.3182, 0.9975, 0.4874], ["O", 0.6477, 0.6489, 0.8527], ["O", 0.8284, 0.0125, 0.3467], ["O", 0.7454, 0.0447, 0.7135], ["O", 0.2371, 0.1679, 0.3947], ["O", 0.1498, 0.6485, 0.8134], ["Ge", 0.5453, 0.3049, 0.4171], ["Hf", 0.1525, 0.2893, 0.5945], ["Hf", 0.8375, 0.0002, 0.6506], ["O", 0.1419, 0.0497, 0.5492], ["O", 0.8066, 0.6775, 0.515], ["Hf", 0.706, 0.569, 0.3667], ["O", 0.3037, 0.8865, 0.8796], ["O", 0.6801, 0.2757, 0.6207], ["O", 0.2187, 0.4696, 0.5502], ["O", 0.16, 0.2577, 0.5047], ["Hf", 0.1837, 0.5997, 0.5923], ["Hf", 0.0254, 0.3134, 0.7158], ["H", 0.7334, 0.1726, 0.2431], ["H", 0.5534, 0.131, 0.3254], ["H", 0.5211, 0.1742, 0.2702], ["H", 0.4224, 0.9485, 0.2689], ["H", 0.4758, 0.6722, 0.8661], ["H", 0.3295, 0.5543, 0.8651], ["H", 0.2033, 0.1089, 0.8143], ["H", 0.2426, 0.9213, 0.8784]]}, "definitions": "The barrier for holes is the channel's valence edge less the insulator's, and that for electrons is the insulator's conduction edge less the channel's. By our own rule, the glass's valence edge passes over one filled level for every 20 anions, which in oxides usually puts it 0.2 to 0.7 eV under the highest, and with nitrogen can put it further. Its conduction edge passes over up to as many empty levels that are spread over fewer than ten atoms.", "run_times": ["r²SCAN and HSE06 on the channel in our DFT code, 2 runs (3 to 12 atoms): 10 to 58 s each on 16 vCPUs (AMD EPYC).", "melt, quench and vibrations of the glass with PET-MAD, 6 runs (102 atoms): 838 to 933 s each on 4 vCPUs (Intel Xeon).", "r²SCAN relaxation of the glass in our DFT code, 6 runs (102 atoms): 213 to 309 s each on 16 vCPUs (AMD EPYC).", "levels of the glass in our DFT code, once with HSE06 and twice with dielectric-dependent PBE0, 6 runs (102 atoms): 456 to 827 s each on 16 vCPUs (AMD EPYC, Intel Xeon).", "melt and quench of the film with PET-MAD, 16 runs (132 atoms): 987 to 2,175 s each on 4 vCPUs (AMD EPYC, Intel Xeon).", "relaxation of the sheet on the film with PET-MAD and D3, 16 runs (168 atoms): 378 to 940 s each on 4 vCPUs (AMD EPYC, Intel Xeon).", "r²SCAN+rVV10 relaxation of the stack in our DFT code, 16 runs (168 atoms): 111 to 201 s each on 16 vCPUs (AMD EPYC)."]}